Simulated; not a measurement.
{"formula": "Na3In3VCl8", "space_group": "R-3m", "property": "magnetocrystalline anisotropy and orbital moments", "method": {"name": "r²SCAN with spin–orbit coupling, in the projected form, by second variation", "program": "dft", "known_error": "On insulators with first-row d³ or high-spin d⁵ ions in our tests, it missed the measured anisotropy by up to 0.35 meV per magnetic atom. On eight of those in the DFT code, second variation missed by up to 0.13 meV, which was half of that crystal's measured value, and gave the wrong sign for one with a tiny anisotropy. r²SCAN has no unique form for spins that can tilt. On 60 random magnets with small cells, in the DFT code but with older PAW data and coarser k-meshes, the spin–orbit part in its multicollinear form, which we trust less, differed from the projected form's by a median of 21%, and had the other sign for 6. In the projected form, second variation came within 10% of self-consistent runs for 56 of the 58 of those that had both."}, "notes": ["These values belong to the calculated collinear order, which may well not be the real one, and another order would have others.", "The anisotropy is for 0 K, and includes the dipolar energy. We haven't tested the orbital moments against measurements.", "The remaining notes are on the crystal's structure and ground state.", "In our tests on five chlorides and bromides, the gap in r²SCAN with a U was up to 1.5 eV too narrow.", "r²SCAN+U+rVV10 can choose the wrong magnetic order, or give one to a crystal that really has none."], "caution": "Some of these results are doubtful; see the notes after them.", "structure": {"cell": {"a": 7.898, "c": 22.255}, "sites": [["Na", "9d", 0.5, 0, 0.5], ["In", "9e", 0.5, 0, 0], ["V", "3b", 0, 0, 0.5], ["Cl", "6c", 0, 0, 0.236], ["Cl", "18h", 0.1522, 0.8478, 0.5646]], "relaxed_in": "r²SCAN+U+rVV10 (U = 1 eV on V)", "starting_structure": "a calculated one from the Alexandria database"}, "values": {"anisotropy_constant_MJ_per_m3": -0.0012, "anisotropy_energy_meV_per_magnetic_atom": -0.0029, "easy_plane_at_right_angles_to": "c", "direction_is_clear_of_the_known_error": false, "spin_magnetisation_T": 0.09, "orbital_moments_μB": {"spins along c": {"V": -0.025}, "spins along a": {"V": -0.025}}}, "ground_state": {"method": "r²SCAN+U+rVV10", "program": "dft", "energy_above_hull_meV_per_atom": 54, "magnetic_order": "ferromagnetic", "kind_of_order_is_decided_in_this_method": false}, "notes_on_the_results": {"notes": ["Spin–orbit coupling is added to the collinear state by second variation. In r²SCAN the spin moments within atomic spheres are V 2.51 μB. This calculation leaves out the U, so its moments and gap differ from the ground state's. Without spin–orbit coupling, and on a rough k-mesh, the gap is about 1.2 eV.", "The spins come out lying in the plane at right angles to c. Along c they cost 0.0029 meV per magnetic atom more, so K = −0.0012 MJ/m³. K is less than semilocal functionals usually miss by in an insulator, so which direction is easier isn't settled.", "In meV per magnetic atom, the energy along a less that along c is made of −0.0023 from spin–orbit coupling in second variation and −0.0007 from the dipolar fields between the atoms (without a sample's shape). Half the change in each element's spin–orbit energy is Na +0.0000, In −0.0040, V +0.0015, Cl −0.0003. That splits what two elements cause together equally between them, and would add up to the first part if second order were exact.", "Orbital moments are means over a site's atoms, projected on orthogonalised (Löwdin) atomic orbitals, in second variation, and positive where parallel to the atom's spin.", "The anisotropy field 2|K|/M would be 0.0338 T, but no field, magnetic hardness or energy product is given as a value, since K's sign isn't settled.", "The dipolar part is summed over the spin density of the run without spin–orbit coupling. It leaves out each atom's field on itself, taking an atom to be all the points that lie nearest to it. With touching spheres as the atoms, it would be −0.0002 meV per magnetic atom, in place of −0.0007.", "In its projected form, r²SCAN sees the spin density only along the direction that is being tested, so a tilt of the spins away from that direction has no exchange field.", "The finest k-mesh has 200 points, with a smearing of 0.05 eV. The directions are compared by their free energies at that smearing. The PAW data and the cutoff, of 429 eV, are the defaults of the DFT code.", "The remaining notes are on the crystal's structure and ground state.", "The magnetic order is undecided, since the lowest states are too close to rank with confidence. The spins lie 7.9 Å or more apart and hardly couple, so they would be paramagnetic at all but the lowest temperatures."]}, "run_times": {"this_property": ["r²SCAN single point (15 atoms, 25 k-points, spin-polarised): 28 s on 4 vCPUs (Intel Xeon).", "NumPy and SciPy, dipolar sum over the spin density: 26 s on 4 vCPUs (Intel Xeon).", "r²SCAN single point with force-theorem magnetic anisotropy, continued from the converged state, 2 runs (15 atoms, 25 k-points, spin-polarised): 2.2 min and 5.0 min (200-point k-mesh for the non-self-consistent bands) on 4 vCPUs (Intel Xeon).", "Together these used 32 vCPU-minutes."]}}